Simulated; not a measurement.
{"formula": "HgRu2O6", "space_group": "P-31m", "property": "Mössbauer parameters", "of": {"nucleus": "99Ru"}, "method": {"name": "r²SCAN", "program": "dft", "known_error": "In our tests its isomer shifts missed 11 measured ones by 0.06 mm/s on average, of a range of 1.9."}, "notes": ["The parameters are for atoms at rest. Velocities are for the γ ray of 89.4 keV. The coupling is eQVzz, for the excited level's tabulated quadrupole moment Q of +231 mb (Stone, IAEA, INDC(NDS)-0833, 2021).", "The hyperfine field rests on the calculated magnetic order, leaves out its orbital and dipolar parts, which can be as large, and isn't given as a value. In our tests on two oxides, with parallel spins, it was 0.9 and 2.9 times the measured one.", "The isomer shift is against Ru metal, from the density at the nucleus by a straight line that is fitted to the measured shifts of 11 sites. Four of those are complex ions, which we calculated in salts of our own choice. We haven't compared this nucleus's calculated couplings with measured ones.", "Spin–orbit coupling is left out, which can move the gradients at and beside Hg. In our tests it moved some heavy elements' by next to nothing, and Bi's in Bi₂Se₃ by over half.", "The gradients are those of the magnetic state, whose order, uneven filling of the orbitals or slight distortion can give a site a gradient or an asymmetry that the structure's symmetry forbids.", "The gradient at Ru depends on how its open d shell is filled, which spin–orbit coupling, left out here, can change. In our tests on four salts of Fe with nearly degenerate d orbitals, the splittings were mostly 1.6 to 3 times too large.", "The remaining notes are on the crystal's structure and ground state.", "The magnetic orders were compared without spin–orbit coupling, which is strong on Ru, and can change which is lowest.", "r²SCAN can choose the wrong magnetic order, or give one to a crystal that really has none."], "caution": "The crystal's structure or ground state is in some doubt; see the notes after the results.", "values": {"sites": {"Ru": {"isomer_shift_mm_per_s": 0.03, "quadrupole_coupling_mm_per_s": 0.27, "Vzz_1e21_V_per_m2": 3.47, "asymmetry": 0.59, "Vzz_axis": "at 66° to its shortest bond (to O)", "contact_hyperfine_field_T": null}}}, "structure": {"cell": {"a": 5.19, "c": 4.791}, "sites": [["Hg", "1a", 0, 0, 0], ["Ru", "2d", "1/3", "2/3", 0.5], ["O", "6k", 0.3733, 0, 0.2811]], "relaxed_in": "r²SCAN", "starting_structure": "a calculated one from the Alexandria database"}, "ground_state": {"method": "r²SCAN", "program": "dft", "energy_above_hull_meV_per_atom": 36, "magnetic_order": "antiferromagnetic"}, "notes_on_the_results": {"notes": ["At Ru the calculation gives a contact hyperfine field of size 46.2 T.", "By Löwdin's projections, Ru's d orbitals hold 5.98 electrons, and dxy + dx²−y² − (dxz + dyz)/2 − dz² is +0.03, with z along the axis of Vzz. These counts move charge from anions to cations, so they compare only between sites with like neighbours, and to about 0.03 electron. A positive imbalance makes Vzz more positive, but uneven p orbitals, which aren't counted, often outweigh it.", "The remaining notes are on the crystal's structure and ground state.", "In its magnetic order, a distortion strains the crystal by up to 0.8% and shifts atoms by up to 0.05 Å, which is averaged out in the structure that is given.", "The ground state's band edges weren't searched for again with spin–orbit coupling, so its gap with that may be too wide.", "Without a U, the gap in r²SCAN of a compound with moments on an open d shell can be several times too narrow."]}, "run_times": {"this_property": ["r²SCAN single point with electric field gradients (36 atoms, 128 k-points, spin-polarised): 83 s on 16 vCPUs (Intel Xeon).", "r²SCAN single point (36 atoms, 128 k-points, spin-polarised): 2.1 min on 16 vCPUs (Intel Xeon).", "Together these used 56 vCPU-minutes."]}}